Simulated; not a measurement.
{"formula": "K3B6O10Cl", "space_group": "R3m", "property": "relaxed structure and ground state", "method": {"name": "SCAN", "program": "VASP 6.6.1", "in_general": "The crystal is relaxed with density functional theory in VASP, a plane-wave PAW code, using SCAN, a meta-GGA functional, with spin. DFT starts from a learned potential's guess (PET-MAD or PET-OMat) where that lies near the starting structure, and from the starting structure too where the guess goes far. A few collinear magnetic orders are tried wherever a moment survives, and the relaxation keeps the starting symmetry unless such an order lowers it. All this is at 0 K, for perfectly ordered crystals, without zero-point energy, spin–orbit coupling, a Hubbard U or long-range dispersion forces. VASP gives the energies, forces and stresses, and our own optimiser moves the atoms and the cell, with the stress corrected for the finite cutoff."}, "values": {"volume_Å3_per_atom": 12.84, "density_g_per_cm3": 2.44, "formation_energy_eV_per_atom": -2.588, "band_gap_eV": 6.09, "least_direct_gap_eV": 6.09, "magnetic_order": "none"}, "structure": {"cell": {"a": 10.041, "c": 8.824}, "sites": [["K", "9b", 0.1534, 0.8466, 0], ["B", "9b", 0.1507, 0.8493, 0.5529], ["B", "9b", 0.246, 0.754, 0.3344], ["O", "3a", 0, 0, 0.6583], ["O", "9b", 0.2232, 0.7768, 0.492], ["O", "18c", 0.099, 0.4315, 0.256], ["Cl", "3a", 0, 0, 0.2116]], "relaxed_in": "SCAN", "starting_structure": "a measured one from the Crystallography Open Database", "before_relaxation": {"space_group": "R3m", "cell": {"a": 10.062, "c": 8.836}, "sites": [["K", "9b", 0.1538, 0.8462, 0], ["B", "9b", 0.1508, 0.8492, 0.5546], ["B", "9b", 0.2459, 0.7541, 0.336], ["O", "3a", 0, 0, 0.6602], ["O", "9b", 0.2232, 0.7768, 0.4936], ["O", "18c", 0.0991, 0.4316, 0.2577], ["Cl", "3a", 0, 0, 0.2112]]}}, "measured": ["Measured at an unlisted temperature: a = 10.062 Å and c = 8.836 Å (Wu et al., Journal of the American Chemical Society, 2011; COD 4106144). The relaxed volume is 0.6% smaller. In the measured cell, the relaxed fractional coordinates put every atom within 0.02 Å of its measured place."], "notes_on_the_results": {"notes": ["Relaxed K₃B₆O₁₀Cl: space group R3m, 20 atoms in the primitive cell, 12.84 Å³ per atom, 2.44 g/cm³", "Neighbours: K has 6 O (2 at 2.76, 2 at 2.77 and 2 at 2.84 Å) and 2 Cl at 3.26 and 3.31 Å. B1 has 3 O (2 at 1.36 and 1 at 1.37 Å). B2 has 4 O (1 at 1.45, 2 at 1.46 and 1 at 1.52 Å). O1 has 3 B at 1.52 Å. O2 and O3 have 2 B at 1.36 to 1.46 Å (124 to 129° apart) and 2 K at 2.76 to 2.84 Å. Cl has 6 K (3 at 3.26 and 3 at 3.31 Å). The shortest K–B distance is 3.12 Å.", "Formation energy: −2.588 eV per atom, from bcc K (space group Im-3m), α-rhombohedral B (space group R-3m), O₂ molecules and Cl₂ molecules.", "Magnetism: no moments survive from a start with parallel spins.", "Band gap (SCAN): 6.09 eV, direct, at Γ."]}, "run_times": {"this_calculation": ["VASP, SCAN single point, 2 runs (20 atoms): 3.9 min (3×3×3 k-mesh, spin-polarised, light settings) and 4.1 min (100 k-points) on 4 vCPUs (AMD EPYC).", "The learned potential PET-OMat, finite-difference Hessian to precondition DFT's relaxation (20 atoms): 10 s on 4 vCPUs (Intel Xeon).", "VASP, SCAN relaxation (20 atoms, 3×3×3 k-mesh, 4 steps): 6.4 min on 4 vCPUs (AMD EPYC).", "VASP, SCAN single point with band energies (20 atoms, 54 k-points, bands at 47 k-points): 12 min on 4 vCPUs (AMD EPYC).", "Together these used 1.8 vCPU-hours."]}}